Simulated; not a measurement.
{"formula": "Ba2PdAu3Ge4", "space_group": "P-4m2", "property": "Bader charges", "method": {"name": "r²SCAN, with Bader's analysis of the density", "program": "our DFT code", "known_error": "In our tests on over 100 crystals, our DFT code's and VASP's mean charges of an element differed by 0.01 e in the median, and by about 0.3 e at most, in perchlorates, where our DFT code's match a calculation with all the electrons."}, "notes": ["Sites are numbered by element in the order of the structure's list, and are given only where an element's atoms differ by 0.05 e or more.", "A Bader charge is not an oxidation state: in a salt it's usually smaller, and in an alloy it also counts how the atoms share the space.", "Our own script averages the atoms' charges, and gives any maximum of the density on a bond between two like atoms of a non-metal or metalloid to those atoms.", "Electrons between the atoms, as in an electride, count as an atom's unless the density has a maximum there.", "The values leave out spin–orbit coupling."], "values": {"mean_charges_e": {"Ba": 1.31, "Pd": -0.49, "Au": -0.83, "Ge": 0.09}, "charges_of_unlike_sites_e": {"Au1": -0.73, "Au2": -0.88, "Ge1": 0.13, "Ge2": 0.12, "Ge3": 0.05}, "mean_basin_volumes_Å3": {"Ba": 25.0, "Pd": 21.4, "Au": 25.2, "Ge": 19.2}}, "structure": {"cell": {"a": 4.616, "c": 10.498}, "sites": [["Ba", "2g", 0, 0.5, 0.2497], ["Pd", "1a", 0, 0, 0], ["Au", "1b", 0.5, 0.5, 0], ["Au", "2g", 0, 0.5, 0.6258], ["Ge", "1c", 0.5, 0.5, 0.5], ["Ge", "1d", 0, 0, 0.5], ["Ge", "2g", 0, 0.5, 0.8833]], "relaxed_in": "r²SCAN", "starting_structure": "a calculated one from the Alexandria database"}, "ground_state": {"method": "r²SCAN", "program": "our DFT code", "energy_above_hull_meV_per_atom": 22, "magnetic_order": "none"}, "run_times": {"this_property": ["Our DFT code, r²SCAN single point with Bader charges (10 atoms, 384 k-points): 40 s on 4 vCPUs (AMD EPYC)."]}}